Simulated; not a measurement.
{"formula": "CoPd8", "space_group": "I4/mmm", "property": "magnetic moments under pressure", "method": {"name": "r²SCAN, from cells of slightly less and more volume with the shape and atoms relaxed, at 0 K", "program": "dft", "known_error": "In our tests of r²SCAN on three strongly magnetic metals, the net moment's fall with pressure was within 12% of the measured one in two of them, but three times too small in YFe₂, and in 29 crystals whose d ln m/d ln V was 1 or more, another meta-GGA found no magnetic order in half, and typically differed by a factor of two in the rest."}, "notes": ["The remaining notes are on the crystal's structure and ground state.", "r²SCAN can give a metal moments that are too large, or that the real one lacks, and can choose the wrong order."], "values": {"log_moment_slope_with_log_volume": 0.43, "hydrostatic_bulk_modulus_GPa": 181}, "structure": {"cell": {"a": 8.248, "c": 3.873}, "sites": [["Co", "2a", 0, 0, 0], ["Pd", "8h", 0.3368, 0.3368, 0], ["Pd", "8i", 0.3296, 0, 0]], "relaxed_in": "r²SCAN", "starting_structure": "a calculated one from the Open Quantum Materials Database"}, "ground_state": {"method": "r²SCAN", "program": "dft", "energy_above_hull_meV_per_atom": 0, "magnetic_order": "ferromagnetic"}, "notes_on_the_results": {"notes": ["With 2% less and more volume (steps of 0.02 in ln V), and the shape and atoms relaxed, in the same magnetic order, the pressure changes by +3.82 and −3.42 GPa, which is a bulk modulus of 181 GPa. Each 1% of volume changes a by 0.33% and c by 0.34%.", "The integral of the spin density's size, which is 0.59 μB per atom, changes by −0.91% when squeezed and by +0.83% when stretched, so d ln m/d ln V is 0.43. The net moment changes by −0.042 and +0.038 μB per formula unit."]}, "run_times": {"this_property": ["r²SCAN relaxation in a fixed cell, 7 runs (9 atoms, 648 k-points, spin-polarised): from 18 s (1 step) to 32 s (3 steps) on 16 vCPUs (AMD EPYC), summing to 2.8 min."]}}